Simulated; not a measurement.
{"material": "amorphous SiO₂/largely crystalline HfO₂ with an oxide layer of Ti", "family": "dipole layers between amorphous silica and largely crystalline hafnia", "design": {"dopant": "Ti", "codopant": null, "share": 50}, "added_cations_1e14_per_cm2": {"Ti": 7.26}, "method": "Learned potentials made this structure. NEP89 quenched the two films, and PET-MAD relaxed them, and then, with every mass set to 25 u, melted the middle of the stack at 5000 K, held it at 3200 K for 4.5 ps, cooled it to 1400 K in 9 ps and then to 100 K, and relaxed it. r²SCAN at 500 eV (PAW, Γ point, dipole correction) then relaxed it for up to 12 steps, towards 0.12 eV/Å. Atoms tagged 0 stayed where the potentials put them, and those tagged 2 moved as one body. The undoped stacks' and crystalline oxides' values were calculated beforehand in the DFT code, with the same PAW files. A threshold shift is the vacuum step of a blank, which is the same stack with a layer of HfO₂, less this stack's.", "check_against_measurements": "This method missed its check: for six elements, differences between mean shifts were 0.32 V off, where 0.25 was allowed and predicting no change gives 0.44. That supports a large change's direction, and not its size. The other quantities are unchecked. Measured with Ti alone, in other stacks: about +0.25 V for 1 nm of its oxide (Maeng et al., Applied Physics Letters 96, 082905, 2010).", "limits": "There is no silicon channel, gate metal or fixed charge, and the layer was put at the interface by hand. The potentials have no explicit long-range electrostatics. PET-MAD's energies favour large dipoles more than r²SCAN's do, so it probably exaggerates differences between layers. The slab's free faces can set its gap. The melt's height is fixed by an assumed volume for each oxide, which the added thickness mostly repeats.", "note": "This is one small glass. Its step scatters from glass to glass by 0.6 to 1.2 V, depending on the layer, so only the mean of many is a prediction. A state's shares are as the DFT code divides it among the atoms, and another division would give other shares.", "zero_of_the_shifts": "The blank only adds HfO₂ to HfO₂, which should shift nothing, yet its vacuum step lies 0.26 ± 0.05 V from that of the stack with no layer, for an unknown cause. So the zero of these shifts is unsure by about that much, and those from the blank were mostly more negative than the measured ones. This layer's mean shift is negative from the blank and positive from the stack with no layer, so the calculation doesn't show which way it moves a threshold.", "threshold_shift_of_all_cells_V": {"mean": -0.029, "standard_error": 0.062, "cells": 127, "mean_from_the_stack_with_no_layer": 0.234}, "r2SCAN": {"vacuum_step_hafnia_less_silica_eV": -1.373, "slab_gap_eV": 2.254, "highest_filled_state_shares": {"O": 0.96, "Si": 0.0, "Hf": 0.04, "Ti": 0.0}, "lowest_empty_state_shares": {"O": 0.16, "Si": 0.0, "Hf": 0.01, "Ti": 0.82}, "threshold_shift_V": -0.533, "largest_force_left_eV_per_angstrom": 0.07, "dopants": {"Ti": {"effective_coordination_number": 4.18, "oxygen_bond_angstrom": 1.865, "share_of_its_oxygens_on_Si": 0.29, "share_of_its_oxygens_on_Hf": 0.77}}, "Si_O_Si_bridges": 41, "oxygens_on_one_Si": 14, "O_O_bonds": 0}, "structure_from_the_learned_potentials": {"cell_angstrom": [10.5, 10.5, 29.0], "elements": "O O O O O Si O Si O O O O Si O Si O Si O Si O O O O Si O Si Si Si O Si O O O Si O Si Si O Si Si O O Si O O Si O Si O O O O O O O Si Si O O O O Si O O O O O O Si O O Si O Hf O O O O Hf Hf O O Hf O O Hf O O Hf O Hf O O O O O Hf O Hf O O O O O O O Hf O O O Hf Hf Hf O O Hf O Hf Hf O O O Hf Hf Hf O O O O O O Hf Hf Hf O O Hf O O O O O O Hf O Ti O O O O O O Ti O Ti Ti Ti Ti O O O O Ti O Ti O O O", "tags": "000101110101011001100000000101101110000000101101110011000101111110111101122221211211221121212222121122221221211221121212221111222112111211111212111111111111111111111111", "positions_angstrom": [[1.98, 3.914, 7.935], [7.871, 2.614, 8.053], [5.545, 5.747, 6.557], [5.314, 8.142, 10.465], [4.013, 0.08, 5.977], [2.609, 0.604, 12.402], [3.854, 6.12, 9.548], [10.144, 5.525, 11.302], [9.98, 6.447, 5.175], [3.124, 0.949, 18.071], [4.756, 4.007, 8.324], [7.194, 9.747, 9.587], [0.583, 4.335, 8.664], [8.763, 9.264, 11.615], [3.809, 7.523, 10.351], [0.914, 9.46, 8.914], [7.845, 2.907, 6.438], [10.02, 4.334, 12.392], [2.334, 10.064, 9.387], [8.814, 4.104, 5.917], [8.344, 1.584, 5.602], [6.611, 7.559, 8.234], [1.002, 4.284, 5.521], [5.262, 9.753, 6.593], [1.362, 9.98, 6.401], [8.335, 0.04, 6.125], [10.143, 5.045, 6.016], [1.407, 6.733, 15.278], [5.351, 8.254, 5.969], [9.131, 6.026, 15.651], [9.682, 8.996, 14.216], [2.798, 0.661, 8.228], [8.619, 5.746, 10.681], [8.007, 10.427, 10.798], [2.444, 2.242, 12.49], [9.176, 7.733, 5.814], [5.084, 4.227, 6.755], [10.095, 8.07, 7.11], [2.203, 3.553, 6.347], [0.196, 9.522, 7.466], [6.27, 3.27, 6.187], [4.989, 9.603, 8.18], [3.581, 3.372, 12.322], [9.394, 0.018, 7.38], [9.008, 0.951, 10.03], [4.616, 4.711, 9.742], [2.123, 1.965, 6.042], [3.509, 6.312, 13.02], [6.974, 0.702, 11.786], [6.095, 5.044, 10.313], [6.756, 10.362, 6.464], [8.835, 9.25, 5.196], [3.039, 8.617, 9.508], [4.938, 2.805, 12.987], [10.26, 2.956, 8.837], [2.582, 0.539, 6.629], [6.294, 7.138, 6.687], [3.082, 7.228, 11.771], [7.734, 7.048, 6.006], [5.024, 2.08, 16.279], [8.073, 3.219, 10.505], [7.484, 4.634, 10.968], [8.288, 7.291, 16.206], [10.458, 6.947, 12.007], [2.376, 0.254, 10.829], [10.331, 5.324, 7.618], [3.833, 3.744, 10.761], [0.671, 5.104, 10.097], [8.829, 2.393, 9.335], [3.029, 4.766, 13.023], [3.7, 4.014, 5.939], [6.024, 8.766, 9.146], [7.57, 2.225, 17.99], [1.856, 7.43, 22.297], [5.353, 0.747, 23.825], [0.105, 1.06, 21.999], [5.352, 3.554, 23.763], [9.074, 4.742, 19.641], [8.856, 2.18, 22.292], [5.875, 1.06, 13.321], [6.6, 10.088, 14.917], [1.853, 0.747, 23.82], [9.441, 0.96, 18.36], [1.922, 2.268, 20.202], [5.357, 8.807, 23.771], [5.357, 7.431, 22.302], [1.622, 8.023, 16.248], [8.523, 10.02, 19.458], [3.606, 10.096, 23.396], [3.544, 7.605, 17.849], [0.107, 10.098, 23.395], [5.449, 4.828, 15.177], [3.605, 1.062, 22.005], [8.856, 5.995, 23.822], [5.351, 5.994, 23.825], [7.11, 8.839, 21.82], [10.48, 0.254, 14.585], [0.105, 6.314, 22.003], [8.952, 3.303, 13.707], [5.146, 10.347, 19.877], [1.854, 5.994, 23.818], [3.605, 6.314, 22.002], [1.852, 3.554, 23.758], [7.105, 6.315, 22.01], [6.838, 5.182, 18.642], [3.599, 3.584, 21.808], [0.103, 4.843, 23.387], [4.386, 4.809, 17.766], [0.105, 8.834, 21.817], [1.53, 7.736, 20.051], [0.34, 3.595, 19.757], [3.601, 4.844, 23.389], [5.354, 2.18, 22.296], [9.035, 2.258, 20.101], [5.384, 7.617, 16.088], [7.107, 10.097, 23.401], [5.429, 2.542, 20.056], [1.854, 2.179, 22.289], [3.852, 1.342, 19.809], [1.859, 8.805, 23.766], [8.854, 3.556, 23.761], [0.1, 3.585, 21.804], [1.635, 6.871, 18.264], [6.698, 9.172, 19.703], [6.986, 1.23, 16.295], [10.415, 3.433, 15.185], [7.103, 3.588, 21.81], [7.106, 1.065, 22.011], [8.857, 8.806, 23.774], [2.621, 3.117, 16.141], [1.36, 5.011, 18.852], [7.104, 4.845, 23.394], [7.314, 3.439, 19.595], [5.315, 6.558, 18.34], [8.792, 7.563, 20.204], [8.86, 0.748, 23.822], [8.628, 6.393, 18.544], [1.521, 10.428, 13.361], [5.436, 7.432, 20.108], [0.467, 10.284, 18.99], [1.309, 0.772, 16.023], [3.614, 8.838, 21.815], [8.197, 4.946, 14.907], [8.857, 7.433, 22.302], [5.099, 6.417, 13.121], [0.825, 3.83, 16.585], [7.668, 7.1, 13.488], [6.588, 10.01, 17.444], [7.259, 4.412, 12.594], [10.286, 7.658, 18.225], [3.76, 9.945, 15.82], [0.144, 2.685, 17.93], [3.585, 8.266, 16.058], [9.713, 5.32, 17.006], [6.589, 5.642, 13.852], [9.164, 8.001, 12.835], [6.886, 8.702, 16.2], [10.378, 8.81, 19.799], [9.005, 0.586, 16.404], [7.234, 2.19, 14.517], [4.121, 0.214, 12.887], [9.613, 1.508, 13.408], [4.411, 3.861, 16.264], [6.987, 7.743, 18.166], [2.989, 1.158, 16.357], [1.779, 5.542, 16.304], [10.424, 6.469, 14.706], [2.762, 7.024, 14.349]]}, "structure_after_r2SCAN": {"cell_angstrom": [10.5, 10.5, 29.0], "elements": "O O O O O Si O Si O O O O Si O Si O Si O Si O O O O Si O Si Si Si O Si O O O Si O Si Si O Si Si O O Si O O Si O Si O O O O O O O Si Si O O O O Si O O O O O O Si O O Si O Hf O O O O Hf Hf O O Hf O O Hf O O Hf O Hf O O O O O Hf O Hf O O O O O O O Hf O O O Hf Hf Hf O O Hf O Hf Hf O O O Hf Hf Hf O O O O O O Hf Hf Hf O O Hf O O O O O O Hf O Ti O O O O O O Ti O Ti Ti Ti Ti O O O O Ti O Ti O O O", "tags": "000101110101011001100000000101101110000000101101110011000101111110111101122221211211221121212222121122221221211221121212221111222112111211111212111111111111111111111111", "positions_angstrom": [[1.98, 3.914, 7.935], [7.871, 2.614, 8.053], [5.545, 5.747, 6.557], [5.335, 8.177, 10.459], [4.013, 0.08, 5.977], [2.827, 0.646, 12.382], [3.929, 6.125, 9.545], [10.272, 5.632, 11.249], [9.98, 6.447, 5.175], [3.466, 1.196, 18.085], [4.756, 4.007, 8.324], [7.21, 9.761, 9.589], [0.583, 4.335, 8.664], [8.921, 9.326, 11.528], [3.848, 7.53, 10.335], [0.914, 9.46, 8.914], [7.845, 2.907, 6.438], [10.195, 4.46, 12.356], [2.347, 10.061, 9.391], [8.814, 4.104, 5.917], [8.344, 1.584, 5.602], [6.611, 7.559, 8.234], [1.002, 4.284, 5.521], [5.262, 9.753, 6.593], [1.362, 9.98, 6.401], [8.335, 0.04, 6.125], [10.143, 5.045, 6.016], [1.764, 6.98, 15.28], [5.351, 8.254, 5.969], [9.482, 6.235, 15.608], [9.874, 9.203, 14.198], [2.798, 0.661, 8.228], [8.75, 5.806, 10.621], [8.076, 10.449, 10.755], [2.665, 2.285, 12.504], [9.176, 7.733, 5.814], [5.084, 4.227, 6.755], [10.095, 8.07, 7.11], [2.203, 3.553, 6.347], [0.196, 9.522, 7.466], [6.27, 3.27, 6.187], [4.989, 9.603, 8.18], [3.798, 3.429, 12.396], [9.394, 0.018, 7.38], [9.046, 0.975, 9.981], [4.733, 4.74, 9.737], [2.123, 1.965, 6.042], [3.761, 6.379, 13.023], [7.126, 0.737, 11.805], [6.231, 5.109, 10.242], [6.756, 10.362, 6.464], [8.835, 9.25, 5.196], [3.026, 8.595, 9.506], [5.134, 2.88, 13.119], [10.26, 2.956, 8.837], [2.582, 0.539, 6.629], [6.294, 7.138, 6.687], [3.194, 7.217, 11.782], [7.734, 7.048, 6.006], [5.376, 2.36, 16.357], [8.14, 3.264, 10.52], [7.607, 4.716, 10.941], [8.64, 7.495, 16.173], [10.611, 7.051, 11.942], [2.491, 0.264, 10.829], [10.331, 5.324, 7.618], [4.052, 3.786, 10.837], [0.771, 5.147, 10.054], [8.833, 2.42, 9.329], [3.284, 4.833, 13.11], [3.7, 4.014, 5.939], [6.044, 8.782, 9.136], [7.958, 2.545, 17.942], [2.276, 7.795, 22.259], [5.774, 1.112, 23.787], [0.526, 1.425, 21.961], [5.773, 3.919, 23.725], [9.468, 5.055, 19.607], [9.277, 2.545, 22.254], [6.088, 1.126, 13.358], [6.88, 10.3, 14.936], [2.274, 1.112, 23.782], [9.829, 1.276, 18.336], [2.334, 2.619, 20.165], [5.778, 9.172, 23.733], [5.777, 7.796, 22.264], [2.004, 8.31, 16.189], [8.94, 10.339, 19.444], [4.027, 10.46, 23.359], [3.923, 7.897, 17.825], [0.528, 10.462, 23.357], [5.795, 5.089, 15.203], [4.026, 1.426, 21.967], [9.277, 6.359, 23.784], [5.772, 6.358, 23.787], [7.53, 9.204, 21.782], [10.78, 0.407, 14.613], [0.526, 6.678, 21.965], [9.212, 3.45, 13.718], [5.583, 10.699, 19.855], [2.275, 6.358, 23.78], [4.026, 6.679, 21.964], [2.272, 3.919, 23.72], [7.526, 6.68, 21.972], [7.232, 5.496, 18.605], [4.02, 3.948, 21.77], [0.524, 5.208, 23.349], [4.742, 5.117, 17.768], [0.526, 9.199, 21.779], [1.936, 8.101, 20.013], [0.753, 3.914, 19.729], [4.022, 5.209, 23.351], [5.775, 2.544, 22.258], [9.436, 2.577, 20.063], [5.761, 7.878, 16.109], [7.527, 10.462, 23.363], [5.841, 2.885, 20.013], [2.275, 2.544, 22.251], [4.268, 1.671, 19.782], [2.279, 9.17, 23.728], [9.275, 3.92, 23.723], [0.521, 3.95, 21.766], [2.027, 7.189, 18.26], [7.106, 9.496, 19.659], [7.322, 1.503, 16.315], [10.728, 3.662, 15.148], [7.524, 3.953, 21.772], [7.526, 1.43, 21.973], [9.278, 9.171, 23.736], [2.968, 3.379, 16.14], [1.762, 5.368, 18.921], [7.524, 5.209, 23.356], [7.721, 3.765, 19.558], [5.721, 6.869, 18.297], [9.207, 7.891, 20.16], [9.281, 1.113, 23.784], [9.035, 6.694, 18.514], [1.783, 10.458, 13.385], [5.849, 7.773, 20.056], [0.862, 10.612, 18.922], [1.66, 1.023, 15.988], [4.035, 9.202, 21.777], [8.54, 5.166, 14.855], [9.277, 7.798, 22.264], [5.353, 6.511, 13.035], [1.156, 4.091, 16.526], [7.917, 7.303, 13.46], [6.968, 10.282, 17.447], [7.435, 4.566, 12.58], [10.685, 7.972, 18.175], [4.133, 10.232, 15.82], [0.537, 2.99, 17.903], [3.965, 8.546, 16.038], [10.074, 5.551, 16.971], [6.862, 5.833, 13.823], [9.404, 8.172, 12.807], [7.282, 8.949, 16.201], [10.774, 9.147, 19.752], [9.348, 0.834, 16.394], [7.523, 2.352, 14.489], [4.359, 0.281, 12.826], [9.964, 1.682, 13.447], [4.748, 4.13, 16.296], [7.407, 8.044, 18.135], [3.318, 1.432, 16.375], [2.115, 5.814, 16.341], [10.786, 6.713, 14.692], [3.122, 7.166, 14.351]]}, "run_times": ["melt and quench of 2 cells with the learned potential PET-MAD, 64 runs (168 atoms): 2,288 to 5,323 s each on 4 vCPUs (AMD EPYC, Intel Xeon).", "r²SCAN relaxation, 128 runs (168 atoms): 71 to 881 s each on 16 vCPUs (AMD EPYC, Intel Xeon).", "HSE06 single point, 4 runs (168 atoms): 429 to 846 s each on 16 vCPUs (AMD EPYC, Intel Xeon)."]}